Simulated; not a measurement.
{"formula": "LaCu4Si2", "space_group": "Cmmm", "property": "orbital make-up of the electronic states", "method": {"name": "r²SCAN, with Löwdin's projections of the states", "program": "our DFT code", "known_error": "In our tests on 61 crystals, our DFT code and VASP agreed within 0.05 eV on a centre and 1 point on a share nine times in ten, but another choice of orbitals often changes a share by 10 to 60% of itself, and typically moves a centre by 0.1 eV, or by 0.3 for an early metal's d and 0.7 for a metal's p."}, "notes": ["Our DFT code projects the states on free atoms' orbitals, made orthogonal by Löwdin's method, and our own script averages over energy, so counts and shares are approximate.", "A shell's centre is the mean energy of the middle 80% of its filled states, over all its element's atoms, and its marks are the means around their 10% and 90% points. Its count includes its share of the bonds, so a formally empty shell has one too.", "Energies are from the Fermi level, and states are counted down to −12 eV, or −17 for La 5d and Si 3p. A shell may have gaps between its marks, so its centre is a mean and needn't be a level. Weight in a distant band can pull a mark far out, and the centre too.", "Densities of states are of both spins, and are converged to about 5%, except beside narrow peaks and in dips. Those at the Fermi level are averaged over about 0.1 eV, so beside a steep edge they take in its tail.", "The rest of the states lies in shells that aren't named, such as most elements' outer s, or in no orbital, as between the atoms. Most metals' empty p shells aren't projected on, so their neighbours' counts and shares take in part of that weight.", "The d shell of La is wide enough to take in part of the neighbours' states, so its weight in the filled states and at the Fermi level can be too high.", "The f shell of La is empty in the free atom, so its count is mixed in from other states, and its weight in the filled states and at the Fermi level depends much on the projection."], "structure": {"cell": {"a": 4.138, "b": 12.614, "c": 4.156}, "sites": [["La", "2a", 0, 0, 0], ["Cu", "4i", 0, 0.3091, 0], ["Cu", "4j", 0, 0.1927, 0.5], ["Si", "4j", 0, 0.4003, 0.5]], "relaxed_in": "r²SCAN", "starting_structure": "a calculated one from the Alexandria database"}, "values": {"filled_shells": {"La 5d": {"electrons_per_atom": 2.5, "centre_eV": -2.72, "lower_mark_eV": -7.8, "upper_mark_eV": -0.4}, "La 4f": {"electrons_per_atom": 0.2, "centre_eV": -2.17, "lower_mark_eV": -5.5, "upper_mark_eV": -0.2}, "Cu 3d": {"electrons_per_atom": 9.7, "centre_eV": -3.37, "lower_mark_eV": -4.6, "upper_mark_eV": -2.2}, "Si 3p": {"electrons_per_atom": 3.2, "centre_eV": -3.52, "lower_mark_eV": -7.0, "upper_mark_eV": -0.9}}, "states_at_the_fermi_level_per_eV_per_atom": 0.29, "mean_states_per_eV_per_atom_in_ranges_from_the_fermi_level": {"−1.5 to 0 eV": 0.43, "−0.3 to 0 eV": 0.32, "0 to 0.3 eV": 0.3, "0 to 1.5 eV": 0.27}, "shares_at_the_fermi_level_percent": {"Si 3p": 27, "La 5d": 24, "Cu 3d": 18, "La 4f": 4, "the rest": 28}, "states_at_the_fermi_level_per_eV_per_atom_of_its_element": {"La 5d": 0.49, "La 4f": 0.078, "Cu 3d": 0.091, "Si 3p": 0.28}}, "ground_state": {"method": "r²SCAN", "program": "our DFT code", "energy_above_hull_meV_per_atom": 44, "magnetic_order": "none"}, "notes_on_the_results": {"notes": ["Within 1.5 eV of the Fermi level the density of states, per eV and atom and averaged over about 0.1 eV, is highest (0.52) at the lower end of that range. Within 1.5 eV of the Fermi level it is lowest (0.22) at +1.30 eV."]}, "run_times": {"this_property": ["Our DFT code, r²SCAN single point with density of states (7 atoms, 9×9×9 k-mesh, 4,624-point k-mesh for the density of states): 19 s on 16 vCPUs (AMD EPYC)."]}}